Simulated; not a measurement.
{"step": "Ge–H + H′₂ → Ge–H′ + HH′", "site": "a dangling bond on Ge, backed by three Ge", "place": "0.7 Å into the Ge from interface 1, the upper (001) face of Ge under Al₂O₃", "stack": "Al₂O₃ on Ge(001)", "series": ["a molecule that takes the H off one passivated site (at H104, a dangling bond on Ge, backed by three Ge) in a stack of Al₂O₃ on Ge(001), by the molecule", "the step X–H + H′₂ → X–H′ + HH′ (X is the site's own atom), at the dangling bonds in a stack of Al₂O₃ on Ge(001)"], "model": "The clean cell has 242 atoms and is 11.4 × 11.4 Å in the plane. It repeats 17 Å of Ge and 13 Å of amorphous Al₂O₃, with no vacuum. The cell is a periodic stack of 17 Å of Ge(001), at its own r²SCAN lattice in the plane, and 13 Å of amorphous Al₂O₃, of about 3.1 g/cm³. The channel's two faces have 25 Ge–O and 4 Ge–H bonds, and 2 Ge–Ge between their own atoms. The film has just enough oxygen to close every shell. The learned potentials NEP89 and PET-MAD melted the film and cooled it over about 140 ps, with restraints that kept the faces' chosen bonds, the layers and a small dipole, and kept it from crystallising. It was chosen from several such quenches for a clean gap and a weak field in the channel, in r²SCAN. r²SCAN made and undid 12 defects in it, to let it settle, and relaxed its atoms and its period. A real interface has many local structures, and this is only one model. ", "method": "Plane-wave PAW DFT in our DFT code, with waves that fade out about a cutoff of 510 eV and end at 561, the one k-point (¼, ¼, ¼) and 0.01 eV of Gaussian smearing. A model of springs sketched routes for this step, with its possible partners and the sides from which they meet. PET-MAD and another learned potential followed those, and proposed 2 routes. The meta-GGA r²SCAN took a single point at each one's top, and relaxed the ends of each, with all atoms free in a fixed lattice. It ran a climbing-image nudged elastic band of five inner images on 1 of them. The screened hybrid HSE06 then relaxed that route's ends and band again. The values in the double range-separated hybrid HISS are single points on HSE06's structures. The values in r²SCAN+rVV10 and the GGA RPBE are single points on r²SCAN's structures. The periodic images of each stage's fitted dipole are removed by this study's own model of layered dielectrics. Every functional's start, top and end were solved with a search for lower electronic states. This is one step at one site of one model, and another mechanism can be lower. The energies have no vibrations, tunnelling or temperature.", "known_errors": "Against 10 measured activation energies of H₂'s reaction with dangling bonds and of the H's loss, with zero-point terms, HSE06 was 0.35 eV off on average (16% of their size). That missed our marks, but beat predicting no change between like cases. The others' mean misses were: HISS 0.36 eV (17%), r²SCAN 0.39 eV (18%). At the Si and Ge of a channel, its barriers counted from H₂ in the gas were on average 0.33 eV too low (21%), and its energies to free an H atom 0.48 eV too high (18%). Some of the measured barriers count from H₂ dissolved in the oxide, which could move that first error by 0.1 eV (6%) either way. Those are all in Si, SiGe, SiC or SiO₂, and no other material's, passivant's or step's energy was checked. In 162 cases drawn at random, a wider search from another seed found a top over 0.1 eV lower in r²SCAN for 11, by up to 1.05 eV (65% of its barrier). In 124 cases, VASP's r²SCAN barrier on the same structures differed by 0.01 eV on average (0.9%).", "notes": ["In HSE06 and r²SCAN the program warned that an end may lie above its minimum, which would make the barrier from it too low.", "In HSE06 the path from the end has to climb at least 1.17 eV out of a well past the top, which is more than its barrier. So no rate is given that way.", "In HSE06 the path passes a well of at least 1.17 eV, so it is more than one step, and only one of its tops was climbed.", "In HSE06 the path dips at least 1.17 eV under its start on that side of the top, so the barrier from that dip is higher.", "In r²SCAN the path passes a well of at least 1.08 eV, so it is more than one step, and only one of its tops was climbed.", "In r²SCAN the path dips at least 1.08 eV under its start on that side of the top, so the barrier from that dip is higher.", "HSE06's band came to another top than r²SCAN's, with an atom over 0.7 Å away. So their barriers differ by the route as well as by the functional, and the top's vibrations aren't those of HSE06's."], "conventions": "The reaction energy is the end's less the start's. Each is this route's own local minimum, with the reactants or the products side by side, and their lowest form can lie well under it. Atoms keep their numbers in the clean stack, but for added ones and the site's own H, which follow those, and z runs across the layers. Each near atom is given in one periodic image, so a bond may cross the cell's edge. An IAO charge is an atom's charge in our DFT code's intrinsic atomic orbitals.", "bonds_in_HSE06": {"broken": ["Ge93–H243", "H244–H245"], "formed": ["Ge93–H244", "H243–H245"]}, "barrier_eV": {"HSE06": 0.24, "HISS": 0.29, "r²SCAN": 0.88, "r²SCAN+rVV10": 0.87, "RPBE": 0.81}, "reverse_barrier_eV": {"HSE06": 0.24, "HISS": 0.29, "r²SCAN": 0.88, "r²SCAN+rVV10": 0.87, "RPBE": 0.81}, "reaction_energy_eV": {"HSE06": 0.0, "HISS": 0.0, "r²SCAN": 0.0, "r²SCAN+rVV10": 0.0, "RPBE": 0.0}, "eV over the neutral passivated site alone and H₂ in the gas": {"start": {"HSE06": 0.17, "HISS": 0.11, "r²SCAN": 0.09, "r²SCAN+rVV10": -0.02, "RPBE": 0.45}, "top": {"HSE06": 0.41, "HISS": 0.41, "r²SCAN": 0.97, "r²SCAN+rVV10": 0.85, "RPBE": 1.26}, "end": {"HSE06": 0.17, "HISS": 0.11, "r²SCAN": 0.09, "r²SCAN+rVV10": -0.02, "RPBE": 0.45}}, "agreement_of_the_functionals": {"all_give_the_reaction_energy_one_sign": true}, "paths": {"HSE06": {"distance_along_it_angstrom": [0.0, 1.52, 3.01, 4.68, 6.3, 7.54, 9.62], "uncorrected_energy_eV": [0.0, -0.64, -1.17, -0.47, -0.9, 0.24, 0.0], "lengths_angstrom": {"Ge93–H243": [1.51, 2.23, 2.93, 3.14, 3.39, 3.1, 3.23], "Ge93–H244": [3.48, 3.39, 2.82, 1.99, 1.52, 1.51, 1.51], "H243–H245": [2.23, 1.96, 2.0, 1.8, 1.6, 0.91, 0.75], "H244–H245": [0.75, 0.74, 0.75, 0.8, 2.26, 2.49, 2.61]}}, "r²SCAN": {"distance_along_it_angstrom": [0.0, 1.56, 2.99, 3.43, 4.49, 6.34, 7.94], "uncorrected_energy_eV": [0.0, -0.56, -1.08, -1.06, -1.04, 0.89, 0.0], "lengths_angstrom": {"Ge93–H243": [1.51, 2.28, 2.97, 3.0, 2.98, 2.99, 3.27], "Ge93–H244": [3.51, 3.42, 3.12, 3.36, 2.56, 1.61, 1.51], "H243–H245": [2.26, 1.9, 1.99, 1.91, 1.94, 0.97, 0.75], "H244–H245": [0.75, 0.74, 0.74, 0.74, 0.75, 1.3, 2.64]}}}, "hydrogen's_vibrations_in_r²SCAN": {"moving_atoms_with_all_others_held": ["H243", "H244", "H245"], "harmonic_modes_per_cm": {"start": [216, 289, 496, 510, 517, 565, 588, 2171, 4284], "top": ["1307i", 457, 722, 820, 888, 1247, 1349, 1538, 1791], "end": [217, 290, 493, 506, 516, 563, 588, 2175, 4286]}, "zero_point_energy_to_add_eV": {"barrier": {"H": -0.051, "D": -0.036}, "reverse_barrier": {"H": -0.051, "D": -0.036}, "reaction_energy": {"H": 0.0, "D": 0.0}}}, "rates": {"about": "Estimates as (kT/h) exp(−barrier/kT), with any zero-point term above, and with no entropy or tunnelling. They are for atoms that already lie as at that end, so the supply of a reactant isn't in them. A barrier under 0.15 eV has none, nor has a path with no top between its ends, or an end that is held or that lies over a dip. The isotope ratio is from the harmonic partition functions of the modes above. An error of 0.1 eV is a factor of 18 at 125 °C, and of 6 at 400 °C.", "reverse at 125 °C": {"log10_per_second": {"r²SCAN": 2.4, "r²SCAN+rVV10": 2.6, "RPBE": 3.3}, "rate_over_that_with_D_for_every_moving_H": 3.0}, "reverse at 400 °C": {"log10_per_second": {"r²SCAN": 6.9, "r²SCAN+rVV10": 7.0, "RPBE": 7.5}, "rate_over_that_with_D_for_every_moving_H": 2.4}}, "electrons_in_HSE06": {"gap of Ge, eV": 0.67, "start": {"iao_charges": {"H243": 0.01, "H244": -0.03, "H245": 0.04, "Ge93": 0.11}}, "top": {"iao_charges": {"H243": 0.21, "H244": 0.01, "H245": -0.21, "Ge93": 0.11}}, "end": {"iao_charges": {"H243": 0.04, "H244": 0.01, "H245": -0.04, "Ge93": 0.11}}}, "ends_in_HSE06": {"start": [{"atom": "H243", "bonds_angstrom": {"Ge93": 1.513}}, {"atom": "H244", "bonds_angstrom": {"H245": 0.749}}, {"atom": "H245", "bonds_angstrom": {"H244": 0.749}}, {"atom": "Ge93", "bonds_angstrom": {"H243": 1.513, "Ge87": 2.406, "Ge82": 2.413, "Ge94": 2.494}, "bond_angles_degrees": [101.6, 102.6, 107.3, 111.0, 115.6, 117.8]}], "end": [{"atom": "H243", "bonds_angstrom": {"H245": 0.749}}, {"atom": "H244", "bonds_angstrom": {"Ge93": 1.513}}, {"atom": "H245", "bonds_angstrom": {"H243": 0.749}}, {"atom": "Ge93", "bonds_angstrom": {"H244": 1.513, "Ge87": 2.406, "Ge82": 2.413, "Ge94": 2.495}, "bond_angles_degrees": [101.6, 102.7, 107.3, 111.1, 115.5, 117.8]}]}, "near_atoms_in_HSE06_angstrom": {"start": {"H245": [-0.05, -0.49, 0.44], "H243": [1.98, -1.1, -0.25], "Ge90": [-0.99, 1.6, -1.49], "O189": [1.72, 0.03, 1.63], "H244": [-0.6, -0.86, 0.09], "O97": [-2.39, 0.77, -0.55], "O101": [-0.51, 2.34, 0.05], "O131": [2.29, 1.92, -0.21], "Ge82": [0.57, 0.3, -2.86], "Ge93": [2.4, -0.69, -1.65], "O208": [0.39, -2.19, 2.36], "Al237": [-2.25, 1.96, 0.97], "Al153": [2.96, 1.19, 1.38], "Al147": [1.96, -1.3, 2.64], "O103": [-0.47, -3.5, -0.12], "Al169": [0.71, -3.4, 1.11], "Ge89": [-3.53, -0.75, -1.04], "O100": [-3.71, -1.55, 0.47], "O234": [2.4, -3.41, 0.62], "Ge94": [3.85, 1.29, -1.22], "O194": [3.64, -1.92, 2.46], "Ge87": [3.29, -2.46, -3.02], "Al160": [4.28, -3.2, 1.39]}, "top, those over 0.1 Å from the start": {"H245": [0.0, 0.0, 0.0], "H243": [0.64, 0.05, 0.65], "Ge90": [-0.85, 1.29, -1.33], "H244": [2.19, -1.15, -0.28], "O97": [-2.38, 0.64, -0.48], "O101": [-0.72, 2.46, 0.0], "O131": [2.03, 2.09, -0.08], "Ge82": [0.69, 0.21, -2.88], "Ge93": [2.57, -0.7, -1.66], "Al153": [2.91, 1.31, 1.26], "Ge89": [-3.43, -0.87, -1.03], "O100": [-3.8, -1.61, 0.47], "Ge94": [4.3, 1.1, -1.43], "Ge87": [3.36, -2.54, -3.01]}, "end, those over 0.1 Å from the start": {"H245": [-0.59, -0.85, 0.08], "H243": [-0.05, -0.49, 0.44], "H244": [1.98, -1.1, -0.25]}}, "run_times": ["r²SCAN relaxation in our DFT code (242 atoms): 102 s on 16 vCPUs (AMD EPYC).", "r²SCAN single point with a search for lower states in our DFT code, 4 runs (242 to 244 atoms): 150 to 274 s each on 16 vCPUs (AMD EPYC, Intel Xeon).", "sketches of the reaction's routes from a model of springs: 3 s on 2 vCPUs (AMD EPYC).", "searches for saddles and their ends with a learned potential, and not DFT (244 atoms): 35 s on one shared H100.", "r²SCAN single point in our DFT code, 2 runs (244 atoms): 88 to 134 s each on 16 vCPUs (AMD EPYC, Intel Xeon).", "r²SCAN relaxation of a reaction's end in our DFT code, 6 runs (244 atoms): 112 to 768 s each on 16 vCPUs (AMD EPYC, Intel Xeon, Intel Xeon Platinum 8488C).", "search of the reaction's routes with the learned potential PET-MAD (244 atoms): 618 s on 16 vCPUs (Intel Xeon).", "r²SCAN elastic band in our DFT code (244 atoms): 1,984 s on 32 vCPUs (Intel Xeon).", "HSE06 relaxation in our DFT code (242 atoms): 231 s on 32 vCPUs (AMD EPYC).", "HSE06 single point with a search for lower states in our DFT code, 4 runs (242 to 244 atoms): 46 to 51 s each on one H100.", "HSE06 relaxation of a reaction's end in our DFT code, 2 runs (244 atoms): 238 to 426 s each on 32 vCPUs (AMD EPYC, Intel Xeon).", "HSE06 elastic band in our DFT code (244 atoms): 223 s on one H100.", "HISS single point with a search for lower states in our DFT code, 3 runs (244 atoms): 60 to 63 s each on one H100.", "HISS single point with a search for lower states in our DFT code (242 atoms): 83 s on one H200.", "RPBE single point with a search for lower states in our DFT code, 4 runs (242 to 244 atoms): 157 to 250 s each on 16 vCPUs (AMD EPYC, Intel Xeon).", "r²SCAN+rVV10 single point with a search for lower states in our DFT code, 4 runs (242 to 244 atoms): 203 to 265 s each on 16 vCPUs (AMD EPYC, Intel Xeon).", "r²SCAN displacements of hydrogen in our DFT code, 3 runs (244 atoms): 1,293 to 2,166 s each on 16 vCPUs (Intel Xeon)."]}